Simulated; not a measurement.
{"formula": "C19H12BrN3O2", "space_group": "P-1", "property": "refractive index and optical absorption", "method": {"name": "r²SCAN+rVV10 by independent particles, moved to HSE06's gap, without excitons, local fields, phonons or spin–orbit coupling", "program": "dft", "known_error": "In our tests on three crystals of molecules or rare-gas atoms the refractive index was 6 to 9% too high, partly because their relaxed cells are denser than the measured ones."}, "notes": ["Local fields, which are strong in a molecule or a molecular ion, would lower the index most along its bonds, and can halve the birefringence, though they hardly changed a carbonate's.", "The onsets rest on HSE06's gap, which is too narrow in such crystals, and leave out excitons, which lower a real edge and so take back much of that error, or reverse it. In our two tests, that gap lay 0.3 and 0.4 eV above the measured edge of absorption.", "Coordinates of k are in the reciprocal axes of the conventional cell."], "caution": "Some of these results are doubtful; see the notes after them.", "values": {"refractive_index_at_long_wavelengths": 1.91, "electronic_permittivity": 3.63, "refractive_index_at_589_nm": 2.03, "refractive_index_at_589_nm_by_polarisation": {"nearly perpendicular to the bc plane": 1.67, "at 26° from c": 2.13, "at 6° from b": 2.25}, "birefringence_at_long_wavelengths": 0.438, "birefringence_at_589_nm": 0.573, "abbe_number": null, "onset_of_direct_absorption_at_1_per_μm_eV": 2.62, "onset_above_band_gap_eV": 0.43, "onset_of_direct_absorption_at_10_per_μm_eV": 2.83, "direct_absorption_at_589_nm_per_μm": 0, "efficiency_of_an_ideal_solar_cell_0.5_μm_thick_by_direct_absorption_percent": 9.1}, "structure": {"cell": {"a": 7.445, "b": 9.906, "c": 11.883, "alpha": 70.08, "beta": 76.43, "gamma": 91.21}, "sites": [["C", "2i", 0.0729, 0.1364, 0.3269], ["C", "2i", 0.0845, 0.081, 0.2334], ["C", "2i", 0.1466, 0.5128, 0.138], ["C", "2i", 0.1561, 0.529, 0.2493], ["C", "2i", 0.1673, 0.6313, 0.0299], ["C", "2i", 0.1869, 0.6642, 0.2566], ["C", "2i", 0.1976, 0.0992, 0.4004], ["C", "2i", 0.1988, 0.7678, 0.0354], ["C", "2i", 0.2082, 0.7819, 0.1479], ["C", "2i", 0.2216, 0.9911, 0.2144], ["C", "2i", 0.2357, 0.2005, 0.811], ["C", "2i", 0.2398, -0.0033, 0.9968], ["C", "2i", 0.2698, 0.3449, 0.736], ["C", "2i", 0.274, 0.1519, 0.9275], ["C", "2i", 0.3333, 0.0091, 0.3828], ["C", "2i", 0.3456, 0.9551, 0.2887], ["C", "2i", 0.3411, 0.4425, 0.7791], ["C", "2i", 0.351, 0.2528, 0.9666], ["C", "2i", 0.3832, 0.3982, 0.893], ["H", "2i", 0.0139, 0.8955, 0.8235], ["H", "2i", 0.0331, 0.7951, 0.6551], ["H", "2i", 0.123, 0.4052, 0.1363], ["H", "2i", 0.1376, 0.4341, 0.3322], ["H", "2i", 0.1591, 0.6193, 0.9438], ["H", "2i", 0.1908, 0.6759, 0.3433], ["H", "2i", 0.1814, 0.1232, 0.7781], ["H", "2i", 0.2394, 0.3797, 0.6464], ["H", "2i", 0.3916, 0.2194, 0.0529], ["H", "2i", 0.4289, 0.9823, 0.4406], ["H", "2i", 0.4522, 0.8865, 0.2719], ["H", "2i", 0.4445, 0.4756, 0.9228], ["O", "2i", 0.0638, 0.2331, 0.5169], ["O", "2i", 0.2964, 0.1201, 0.5642], ["N", "2i", 0.1851, 0.1548, 0.5004], ["N", "2i", 0.2216, 0.9016, 0.944], ["N", "2i", 0.2323, 0.9301, 0.1219], ["Br", "2i", 0.3866, 0.6415, 0.678]], "relaxed_in": "r²SCAN+rVV10", "starting_structure": "a measured one from the Crystallography Open Database"}, "ground_state": {"method": "r²SCAN+rVV10", "program": "dft", "energy_above_hull_meV_per_atom": 343, "magnetic_order": "none"}, "notes_on_the_results": {"notes": ["Every transition is moved up by 0.68 eV, which makes the least direct gap 2.19 eV, as in HSE06. That is also its band gap.", "The transition across r²SCAN+rVV10's least direct gap, at the zone-boundary point k = (0, 0.5, 0), is forbidden or nearly so: its Kane energy 2|p|²/m is under 0.01 eV. The first transition at that point whose mean Kane energy is 1 eV or more lies 1.69 eV higher.", "Direct absorption that is under 1 per μm, but can still matter in a thick piece, begins at the least direct gap of 2.19 eV.", "Some polarisation reaches 1 per μm at 2.38 eV, but from 3.09 to 3.49 eV none does, and only at 3.65 eV do they all. The first polarisation lies at 34° from c and the last at 37° from a, 53° apart. In between, the strongest absorption falls back to 0.00 per μm, at 3.22 eV.", "Up to 9 eV, the mean ε₂, smoothed by 0.1 eV, has 6 peaks, of which the lowest in energy and the most prominent are 1.4 at 2.9 eV, 8.1 at 4.0 eV, 2.8 at 5.3 eV and 5.1 at 6.1 eV.", "The mean index rises by 0.1614 from 656 to 486 nm, for an Abbe number of 6.4, which doesn't count, since the crystal absorbs at or near those wavelengths.", "Sunlight (AM1.5G) offers 10.7 mA/cm² above the band gap of 2.19 eV, of which a film 500 nm thick on a mirror, with no reflection at its front, absorbs 5.3. With only the radiative loss of a perfect absorber with that gap, a film's efficiency would be 9.1%.", "A weaker band lies below the main absorption, and the onset at 1 per μm may be either's.", "The remaining notes are on the crystal's structure and ground state.", "Its volume ends 6% smaller than in the measured structure from which it began. The calculation leaves out thermal and zero-point expansion.", "In our tests on crystals of molecules, so narrow a gap in r²SCAN+rVV10 was typically 25 to 40% narrower than HSE06's, which may itself be too narrow."]}, "run_times": {"this_property": ["HSE06 single point with band energies (74 atoms, 12 k-points, bands at 6 k-points): 56 s on 32 vCPUs (Intel Xeon).", "r²SCAN+rVV10 single point with independent-particle optics (74 atoms, 36 k-points, 309 bands, k·p interpolation between the k-points): 2.4 min on 16 vCPUs (Intel Xeon).", "r²SCAN+rVV10 single point with independent-particle optics (74 atoms, 36 k-points, 1 k-point for the optics, 97 empty bands): 28 s on 16 vCPUs (AMD EPYC).", "Together these used 76 vCPU-minutes."]}}